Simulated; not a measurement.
{"formula": "SrPdF6", "space_group": "R-3", "property": "elastic stiffness", "method": {"name": "r²SCAN, from the stresses under strains of about 1% with the atoms relaxed, at 0 K", "program": "dft", "known_error": "In our tests of r²SCAN on semiconductors and insulators without moments, the bulk modulus was typically 6% from the measured one (167 crystals), and the shear modulus 4%, mostly too high (57)."}, "notes": ["The constants are the independent ones, in Voigt's notation, with x along a and y in the plane of a and b.", "The first three moduli are a polycrystal's, as Hill's means of Reuss's and Voigt's bounds, and they give the sound speeds and the Debye temperature. The hydrostatic bulk modulus is a single crystal's, in the limit of zero pressure. The minimum conductivity is Cahill's estimate of what vibrations alone would carry in the same solid fully disordered, at high temperature, and isn't the crystal's.", "An elastically stable crystal can still have unstable vibrations.", "The remaining notes are on the crystal's structure and ground state.", "In our tests on compounds of Rh, Ir, Pd, Pt or Au with oxygen or a halogen, the gap in r²SCAN was typically 30 to 50% narrower than HSE06's, which may itself be too wide."], "caution": "Some of these results are doubtful; see the notes after them.", "values": {"bulk_modulus_GPa": 19.6, "shear_modulus_GPa": 8.6, "young_modulus_GPa": 22.6, "poisson_ratio": 0.31, "elastically_stable": true, "elastic_constants_GPa": {"C11": 30.2, "C12": 9.0, "C13": 15.5, "C33": 41.6, "C44": 21.2, "C14": -7.3, "C15": 11.7}, "density_g_per_cm3": 4.21, "hydrostatic_bulk_modulus_GPa": 19.0, "bulk_modulus_bounds_GPa": [19.0, 20.2], "shear_modulus_bounds_GPa": [2.5, 14.7], "universal_anisotropy_index": 24, "bulk_over_shear_modulus": 2.27, "young_moduli_along_x_y_z_GPa": [5.8, 5.8, 29.3], "linear_compressibilities_along_x_y_z_per_TPa": [22.7, 22.7, 7.13], "longitudinal_sound_speed_km_per_s": 2.72, "transverse_sound_speed_km_per_s": 1.43, "mean_sound_speed_km_per_s": 1.6, "debye_temperature_K": 193, "minimum_lattice_thermal_conductivity_W_per_m_K": 0.51}, "structure": {"cell": {"a": 5.281, "c": 15.099}, "sites": [["Sr", "3a", 0, 0, 0], ["Pd", "3b", 0, 0, 0.5], ["F", "18f", 0.0352, 0.3088, 0.4254]], "relaxed_in": "r²SCAN", "starting_structure": "a calculated one, made by putting other elements into a structure from the Materials Project or the Crystallography Open Database and relaxing it with the learned potential PET-OMat"}, "ground_state": {"method": "r²SCAN", "program": "dft", "energy_above_hull_meV_per_atom": 37, "magnetic_order": "none"}, "notes_on_the_results": {"notes": ["The crystal is so anisotropic that its polycrystal's shear modulus, and what follows from that, is only a rough guide.", "Its softest strain costs so little that a small error could make it unstable, so the shear modulus, and all that follows from that, is rough.", "The remaining notes are on the crystal's structure and ground state.", "The crystal lies 37 meV per atom above another structure of this formula, one built by analogy with a form of BaIrF₆, in space group R-3 too but with its atoms arranged differently."]}, "run_times": {"this_property": ["r²SCAN relaxation in a fixed cell for the elastic constants, 4 runs (8 atoms, 196 k-points, 4 steps): 11 to 17 s each on 16 vCPUs (AMD EPYC), summing to 52 s.", "r²SCAN relaxation in a fixed cell for the elastic constants (8 atoms, 196 k-points, 1 step): 7 s on 4 vCPUs (AMD EPYC).", "Together these used 14 vCPU-minutes."]}}